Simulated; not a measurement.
{"fragment": "SiCl3N(CH3)2", "formula": "SiC2H6NCl3", "face": "Mo₅Si₃(110)", "about": "Part of a network of reactions for the thermal atomic layer deposition of Mo5Si3 on itself. The slab was cut from the crystal at rev-vdW-DF2's lattice (a = 9.661, c = 4.905 Å), and is 6.8 Å thick, with its lowest 39% of atoms held and Si outermost. In rev-vdW-DF2 it had the lowest surface energy of 18 endings of 3 low-index faces that aren't polar, each in its smallest cell, at chemical potentials midway between those of the film's equilibria with its two neighbouring solids. In rev-vdW-DF2's tests of this slab with Cl, CO and an adatom, a finer k-mesh than the energies' moved an energy of adsorption by up to 0.01 eV (0.7%), a wider cell (where the site was the same) by 0.010 eV (0.5%), and more held layers by 0.11 eV (5.8%), where the percentages are of those energies' mean size.", "method": "Plane-wave PAW DFT. rev-vdW-DF2 made the structures and vibrations, from starts that learned potentials proposed, and r²SCAN+rVV10, optB88-vdW and RPBE are single points on those structures. optB88-vdW is close kin to rev-vdW-DF2, so their agreement shows little, and RPBE has no dispersion, so it binds large fragments too weakly. A star marks what is adsorbed. Each fragment is alone in its cell on a clean face, where a film that grows is crowded and rough. Energies are electronic, with no zero-point energy unless they say so. The slab is Mo30Si24, with its lowest 21 atoms held, in a cell of 1.01 nm² by 25 Å, with a dipole correction. Its k-mesh is 2×2 shifted for structures and 3×3 for energies, which are extrapolated from a Gaussian smearing of 0.2 eV. Each energy had a search for lower electronic states. rev-vdW-DF2's also tested for a magnet, and the other methods have spin only where it found one. Free molecules and solids were relaxed in rev-vdW-DF2 too, in cells and meshes of their own, and each method has one cutoff for them and the slab. Atoms count as bonded within 1.22 times the sum of their covalent radii plus 0.1 Å, and hollows of different stacking aren't told apart. Wavenumbers are with the slab held still, so by the reduced mass the stretch of a bond to one of its atoms is too low, by up to about half where that atom is much the lighter.", "search": "The learned potential PET-MAD relaxed 112 starts, which were made by bringing the free molecule down onto the face, so a form that lies behind a barrier isn't among them. It then tried 96 changes to the lowest. Another learned potential relaxed 144 more starts. DFT relaxed 5 of the proposed structures.", "known_errors": ["Against 9 binding energies of H, O and small molecules on Ru, Rh and Ir, derived from measurements, the mean absolute error was 0.33 eV (29% of the mean size) in rev-vdW-DF2, 0.49 (43%) in r²SCAN+rVV10, 0.33 (29%) in optB88-vdW and 0.29 (25%) in RPBE. In rev-vdW-DF2, all of them were too strong. RPBE's error is mostly that of NH₃ and two alkanes, which it binds too weakly or not at all. In rev-vdW-DF2, 7 differences between them of over 0.2 eV (0.61 on average) were 25% off, and 100% had the right sign. So rev-vdW-DF2 missed our pass mark (0.2 eV and 25%, with differences under 50% off and 85% right in sign). Trends between faces are barely tested. No measured case had a halogen, a precursor or a large ligand, or was on Mo or a compound.", "A random 75 early fragments were searched again, about three times as hard and from another seed. In rev-vdW-DF2 that found a state over 0.1 eV lower (3% of a mean formation energy) in 6 of them, by at most 0.8 eV. The larger ones among them had had about 50 to 65 starts on PET-MAD, where later ones have 112."], "adsorption_energy_eV": {"reaction": "SiCl3N(CH3)2(g) → SiCl3N(CH3)2*", "rev-vdW-DF2": -0.59, "r²SCAN+rVV10": -0.62, "optB88-vdW": -0.73, "RPBE": 0.32, "range": "1.05 eV, 186% of their mean size (0.14 eV without RPBE)", "signs": "differ, but only by RPBE's"}, "formation_energy_eV": {"reaction": "2 CH4(g) + NH3(g) + SiH4(g) + 3 HCl(g) → SiCl3N(CH3)2* + 6 H2(g)", "rev-vdW-DF2": -1.68, "r²SCAN+rVV10": -1.63, "optB88-vdW": -1.94, "RPBE": 0.13, "range": "2.07 eV, 154% of their mean size (0.31 eV without RPBE)", "signs": "differ, but only by RPBE's"}, "desorption": {"about": "Whole, by detailed balance with an ideal gas, assuming that every collision sticks with no barrier, on 15 sites a nm². It may react sooner. The adsorbate's atoms vibrate harmonically on a rigid slab, with imaginary modes and those under 50 cm⁻¹ raised to that, which understates the entropy of what is loosely bound.", "°C": [200, 300, 400], "rev-vdW-DF2_zero_point_change_on_adsorbing_eV": 0.02, "free_energy_of_adsorption_at_10_Pa_eV": {"rev-vdW-DF2": [0.76, 1.03, 1.29], "r²SCAN+rVV10": [0.73, 0.99, 1.26], "optB88-vdW": [0.62, 0.89, 1.16]}, "log10_rate_constant_per_s": {"rev-vdW-DF2": [11.9, 12.8, 13.4], "r²SCAN+rVV10": [11.5, 12.5, 13.1], "optB88-vdW": [10.4, 11.6, 12.4], "range": [1.5, 1.2, 1.0]}, "unbound_at_this_structure_or_too_weakly_bound_for_a_rate_in": ["RPBE"]}, "in_rev-vdW-DF2": {"bonded": "no bond to the slab", "bonds_to_the_slab_Å": "none, and the nearest contact is 3.13 Å", "own_bonds_Å": {"C1–N5": 1.47, "N5–C6": 1.47, "N5–Si10": 1.71, "Si10–Cl11": 2.04, "Si10–Cl12": 2.05, "Si10–Cl13": 2.06}, "bader_charge_e": -0.02, "bader_charges_e": {"C1": 0.32, "N5": -1.45, "C6": 0.32, "Si10": 2.92, "Cl11": -0.74, "Cl12": -0.75, "Cl13": -0.74}, "work_function_eV": {"clean": 4.92, "with_it": 4.67}, "largest_move_of_a_slab_atom_Å": 0.02, "wavenumbers_cm-1": "1i 15 22 36 42 50 111 129 139 168 180 209 223 233 317 321 354 439 565 586 686 962 1045 1077 1125 1133 1257 1393 1417 1422 1435 1440 1462 2892 2898 2945 2951 3016 3031", "poses_and_their_eV_above_it_on_the_structures_mesh": [["no bond to the slab", 0.0], ["no bond to the slab", 0.02]], "structure_Å": "C1 0.00 0.00 3.15; H2 0.59 0.48 2.34; H3 0.33 0.42 4.12; H4 -1.06 0.24 2.99; N5 0.22 -1.45 3.09; C6 1.63 -1.80 3.26; H7 2.01 -1.46 4.24; H8 2.22 -1.31 2.46; H9 1.78 -2.88 3.18; Si10 -0.95 -2.54 3.70; Cl11 -2.84 -1.90 3.22; Cl12 -0.64 -4.40 2.90; Cl13 -0.86 -2.74 5.75"}, "run_times": ["a search for a fragment's poses with the learned potential PET-MAD (67 atoms): 861 s on 16 vCPUs (Intel Xeon).", "relaxations with a learned potential, and not DFT (67 atoms): 12 s on one shared H100.", "rev-vdW-DF2 relaxation of a slab, 6 runs (54 to 67 atoms): 20 to 304 s each on 16 vCPUs (AMD EPYC, Intel Xeon).", "rev-vdW-DF2 single point on a slab, with a search for lower electronic states, 3 runs (54 to 67 atoms): 17 to 379 s each on 16 vCPUs (AMD EPYC, Intel Xeon).", "r²SCAN+rVV10 single point on a slab, with a search for lower electronic states, 2 runs (54 to 67 atoms): 51 to 90 s each on 16 vCPUs (AMD EPYC).", "optB88-vdW single point on a slab, with a search for lower electronic states, 2 runs (54 to 67 atoms): 41 to 147 s each on 16 vCPUs (Intel Xeon).", "RPBE single point on a slab, with a search for lower electronic states, 2 runs (54 to 67 atoms): 41 to 55 s each on 16 vCPUs (Intel Xeon).", "rev-vdW-DF2 force constants of an adsorbate by finite differences in the DFT code, 3 runs (67 atoms): 266 to 554 s each on 16 vCPUs (AMD EPYC, Intel Xeon)."]}